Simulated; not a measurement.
{"formula": "FrRb2F3", "space_group": "Immm", "property": "band gap", "method": {"name": "HSE06, without phonons or spin–orbit coupling, but for the values that name the coupling", "program": "dft"}, "notes": ["The change that spin–orbit coupling makes to the gap is from HSE06 made self-consistent with it.", "Coordinates of k are in the reciprocal axes of the conventional cell.", "The remaining notes are on the crystal's structure and ground state.", "Nearly all the compounds of Fr from which the hull is built are copies of like elements' compounds, so a missing competing phase is likelier than usual."], "values": {"band_gap_eV": 6.69, "gap_type": "direct", "valence_top_at": "Γ", "conduction_bottom_at": "Γ", "least_direct_gap_eV": 6.69, "band_gap_with_spin_orbit_eV": 6.45, "gap_type_with_spin_orbit": "indirect, but nearly direct", "least_direct_gap_with_spin_orbit_eV": 6.48}, "structure": {"cell": {"a": 4.109, "b": 5.852, "c": 12.343}, "sites": [["Fr", "2a", 0, 0, 0], ["Rb", "4i", 0, 0, 0.3335], ["F", "2d", 0.5, 0, 0.5], ["F", "4j", 0.5, 0, 0.1823]], "relaxed_in": "r²SCAN", "starting_structure": "a guess, made by putting other elements into another crystal's structure, with its cell estimated from like compounds, by learned potentials and a fit to DFT's volumes"}, "ground_state": {"method": "r²SCAN", "program": "dft", "energy_above_hull_meV_per_atom": 15, "band_gap_eV": 5.58, "band_gap_with_spin_orbit_eV": 5.42, "magnetic_order": "none"}, "notes_on_the_results": {"notes": ["The valence bands are as high at the zone-boundary point k = (0, 0, 1), to within 0.01 eV."], "on_the_method": {"known_error": "In our tests on 19 halides to which it gave over 6 eV, HSE06 was 2 eV narrower than the measured gap on average."}}, "run_times": {"this_property": ["HSE06 single point with band energies, 2 runs (6 atoms): 11 s (32 k-points, bands at 1 k-point) and 15 s (48 k-points, bands at 3 k-points) on 16 vCPUs (Intel Xeon).", "HSE06+SOC single point with band energies (6 atoms, 32 k-points, bands at 1 k-point): 93 s on 32 vCPUs (Intel Xeon).", "Together these used 57 vCPU-minutes."]}}